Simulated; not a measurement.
{"formula": "SrGe4O9", "space_group": "P321", "property": "surface energy and band edges", "of": {"face": "(1 0 -1 1)", "terminations": ["half a plane of O, with Ge at 0.28 Å, O at 0.40 Å, half a plane of O at 0.50 Å, SrO (out of SrGeO) at 0.62 Å and 2 O at 1.00 Å beneath it as cut", "O, with Ge (out of SrGeO) at 0.26 Å, half a plane of O at 0.36 Å, half a plane of O at 0.85 Å and Ge at 1.16 Å beneath it as cut"]}, "method": {"name": "r²SCAN on a slab", "program": "dft"}, "notes": ["The cut isn't flat, but goes round some atoms.", "The slab's two sides differ, so its energy and stress are their means, and any pair of numbers is in the order of the terminations.", "The slab is bare and stoichiometric. A learned potential (PET-OMat) chose its cut.", "The remaining notes are on the crystal's structure and ground state.", "The gap in r²SCAN is typically 20 to 30% too narrow, by our tests."], "caution": "Some of these results are doubtful; see the notes after them.", "structure": {"cell": {"a": 11.376, "c": 4.77}, "sites": [["Sr", "3e", 0.3273, 0, 0], ["Ge", "1a", 0, 0, 0], ["Ge", "2d", "1/3", "2/3", 0.1077], ["Ge", "3f", 0.8204, 0, 0.5], ["Ge", "6g", 0.1499, 0.659, 0.6008], ["O", "3f", 0.5111, 0, 0.5], ["O", "6g", 0.0608, 0.1545, 0.237], ["O", "6g", 0.1101, 0.785, 0.7057], ["O", "6g", 0.1799, 0.5776, 0.8787], ["O", "6g", 0.2499, 0.5106, 0.3287]], "relaxed_in": "r²SCAN", "starting_structure": "a measured one from the Crystallography Open Database", "slab": {"atoms": 210, "thickness_A": 21.5, "surface_cell": {"a": 11.38, "b": 12.34, "gamma": 117.5}}}, "values": {"mean_surface_energy_J_per_m2": null, "ionisation_energy_eV": null, "electron_affinity_eV": null}, "ground_state": {"method": "r²SCAN", "program": "dft", "energy_above_hull_meV_per_atom": 0, "magnetic_order": "none"}, "notes_on_the_results": {"notes": ["As cut, the slab has an electric field inside, from a polar cut or from charge that passes between its sides, and it wasn't relaxed. Another termination of this face needn't have one. Such a field tilts a slab's levels, and makes its energy depend on its thickness. So its figures are unreliable, and none is given as a value.", "The cut breaks 7.2 Ge–O (1.74 to 1.91 Å) and 4.8 Sr–O (2.64 to 2.99 Å) bonds per nm², besides 2.4 Sr–O (3.17 Å) contacts, for the two new faces together."], "on_the_method": {"known_error": "None applies, since it gives no value."}}, "run_times": {"this_property": ["The learned potential PET-OMat, first guess at the structure, which DFT may not use (42 atoms): 8 s on 4 vCPUs (Intel Xeon).", "The learned potential PET-OMat, screening and relaxations of candidate slabs, 7 runs: from 9 s (at most 128 atoms) to 8.5 min (at most 200 atoms, 3 faces) on 16 vCPUs, summing to 31 min.", "r²SCAN single point, 15 runs: from 24 s (42 atoms, 36 k-points) to 17 min (210 atoms, 25 k-points, cell with vacuum) on 16 vCPUs (AMD EPYC), summing to 79 min.", "r²SCAN single point, 4 runs (42 atoms): from 26 s (24 k-points) to 57 s (28 k-points) on 4 vCPUs (AMD EPYC), summing to 2.7 min.", "r²SCAN single point (252 atoms, 20 k-points, cell with vacuum): 21 min on 32 vCPUs (Intel Xeon).", "r²SCAN relaxation in a fixed cell, 2 runs (8 k-points, cell with vacuum): 72 s (84 atoms, 8 steps) and 2.4 min (126 atoms, 9 steps) on 16 vCPUs (AMD EPYC).", "r²SCAN single point with band energies (126 atoms, 10 k-points, bands at 18 k-points, cell with vacuum): 4.4 min on 16 vCPUs (AMD EPYC).", "r²SCAN single point with band energies, 2 runs (42 atoms, bands at 1 k-point): 23 s (16 k-points) and 24 s (20 k-points) on 4 vCPUs (AMD EPYC).", "HSE06 single point with band energies (42 atoms, 16 k-points, bands at 2 k-points): 1.8 min on 16 vCPUs (AMD EPYC).", "HSE06 single point (84 atoms, 6 k-points, cell with vacuum): 67 min on 16 vCPUs (AMD EPYC).", "Together these used 61 vCPU-hours.", "These runs were for 5 cuts of its faces together."]}}